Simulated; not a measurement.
{"formula": "Co2RhIr", "space_group": "I-4m2", "property": "optical response and colour of a metal", "method": {"name": "r²SCAN", "program": "dft", "known_error": "In our tests on 21 metals, its reflectance near 633 nm missed the measured one by 4 percentage points in the median, but by 19 to 28 in copper, TiN and AuAl₂, and in an earlier test by 38 in VN."}, "notes": ["The spectrum is that of independent particles, without local fields or spin–orbit coupling. The free electrons' damping isn't calculated, but taken as 0.1 eV. The transitions between bands are smeared by 0.1 eV, and their lifetimes, which would smooth peaks and dips, are left out.", "A reflectance is a flat surface's at normal incidence, and the colour is that of its mirror reflection in daylight. They and ε are means over polarisations. The film is free-standing and has that mean ε, and the sunlight is AM1.5G. The sphere is far smaller than the wavelength, and a value for a range is a mean over photon energy.", "These are the figures of the magnetic order that is given, and can change much with that order. The plasma energy and colour can be far off if the moments are false.", "The lowest plasmon is taken as the first energy at which ε₁ rises through zero with an ε₂ under 2, or under 5 if that zero is sharp.", "The remaining notes are on the crystal's structure and ground state.", "r²SCAN puts the magnetic metals Cr, Fe and Co too low in energy beside many of their compounds, so one that has been made can seem unstable, most of all where that element is among its competing phases.", "r²SCAN can give a metal moments that are too large, or that the real one lacks, and can choose the wrong order."], "values": {"unscreened_plasma_energy_of_free_electrons_eV": 5.04, "polarisation_of_plasmon_and_onset": "none, as they are those of the mean ε", "lowest_plasmon_eV": null, "interband_onset_eV": null, "reflectance_percent": {"450 nm": 71, "550 nm": 71, "633 nm": 68, "650 nm": 67}, "permittivity_at_633_nm": {"ε1": -5.2, "ε2": 45}, "interband_ε2": {"0.5 eV": 118, "0.75 eV": 77, "1 eV": 57, "1.25 eV": 49, "1.5 eV": 45, "2 eV": 45, "3 eV": 19, "5 eV": 6.5}, "plasmonic_quality_−ε1/ε2_at_633_nm": 0.12, "colour_CIELAB": {"L*": 88, "a*": -3, "b*": 0, "C*": 3}, "sunlight_absorbed_by_an_opaque_piece_percent": 29, "daylight_through_a_10_nm_film_percent": 8, "width_of_hyperbolic_range_eV": 0.0, "absorption_of_a_small_sphere_in_water_um2_per_um3": {"400 to 700 nm": 7.9, "700 to 1350 nm": 2.9}, "mean_interband_ε2_from_800_to_2500_nm": 65}, "structure": {"cell": {"a": 3.693, "c": 7.384}, "sites": [["Co", "2a", 0, 0, 0], ["Co", "2c", 0, 0.5, 0.25], ["Rh", "2b", 0, 0, 0.5], ["Ir", "2d", 0, 0.5, 0.75]], "relaxed_in": "r²SCAN", "starting_structure": "a calculated one from the Alexandria database"}, "ground_state": {"method": "r²SCAN", "program": "dft", "energy_above_hull_meV_per_atom": 81, "magnetic_order": "ferromagnetic"}, "notes_on_the_results": {"notes": ["The free electrons' plasma energy is 5.04 eV (5.1 across c and 5.0 along c). The mean ε₁ first rises through zero at 8.99 eV, but with an ε₂ of 2.8 that is too damped to count as a plasmon. With such a loss a zero counts only if its width is under a fifth of its energy, and this one's width is more than that energy. The mean ε has no plasmon up to 24 eV.", "The mean ε₂ of the transitions between bands is already over 1 at 0.3 eV, the lowest energy that is looked at, so no onset is given.", "At 633 nm, by axis, ε is −8.5 + 41i across c and 1.4 + 52i along c.", "The absorption of a small sphere of it in water has no strong, clear peak between 0.5 and 5 eV, but rises to 75 μm² per μm³ by 5 eV. The sphere's plasmon needs ε₁ near −3.5 and a small ε₂.", "From 1.13 eV to 1.98 eV, ε₁ is negative for one polarisation and positive for another. But to count as hyperbolic it has to be larger in size than ε₂ in both, and no such range is 0.05 eV wide. Within that stretch it comes nearest at 1.60 eV, where ε is −8.3 + 44i across c and 7.0 + 47i along c.", "The remaining notes are on the crystal's structure and ground state.", "Another structure of this formula, one built by analogy with a form of Mn₂RhIr, in space group Fm-3m, lies 26 meV per atom below the crystal."]}, "run_times": {"this_property": ["r²SCAN single point with independent-particle optics (4 atoms, 4,800 k-points, 75 bands, k·p interpolation between the k-points, spin-polarised): 6.7 min on 4 vCPUs (Intel Xeon)."]}}